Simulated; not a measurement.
{"formula": "C12H12Br2CdN2O2", "space_group": "P-1", "property": "Seebeck coefficient against doping and temperature", "of": {"carriers": "holes"}, "method": {"name": "Boltzmann equation at a constant relaxation time, on r²SCAN's bands with spin–orbit coupling and without rVV10", "program": "The DFT code and BoltzTraP2 26.3.1", "known_error": "In our only tests with gaps over 1 eV in r²SCAN, on three oxides and TiCoSb, whose gaps reach 2.2 eV, it fell short of all 14 measured coefficients, typically by a third. Our checks add no k-points between the lines that a note describes, so a value can occasionally be off by several times what they show, above all where many bands cross near an edge, as in a supercell."}, "notes": ["Each mass is that of one parabolic band with as many holes and the same conductivity or Seebeck coefficient.", "While one sign of carrier conducts, the coefficient depends on how the relaxation time changes with energy, and not on its length. The second set of values has scattering in proportion to the density of states, which in doped crystals missed measurements by more, nearly always falling short, and sometimes had the wrong sign.", "The highest power factor is sought among the dopings of 10¹⁷ to 10²¹ per cm³ that give the coefficient the carriers' own sign, and leave the Fermi level within 0.5 eV of the gap.", "Doping only moves the Fermi level in the static crystal's bands, which is crude at 10²¹ per cm³. Phonon drag and polarons are left out, and whether the crystal can be so doped or so heated isn't calculated.", "The remaining notes are on the crystal's structure and ground state.", "The gap in r²SCAN+rVV10 is typically 20 to 30% too narrow, by our tests."], "caution": "Some of these results are doubtful; see the notes after them.", "values": {"net_doping_per_cm3": [1e+18, 1e+19, 1e+20, 1e+21], "seebeck_coefficient_microvolt_per_K": {"300 K": [704, 506, 308, 122], "600 K": [761, 562, 364, 164], "900 K": [785, 586, 388, 186]}, "seebeck_coefficient_with_scattering_by_density_of_states_microvolt_per_K": {"300 K": [700, 502, 305, 117], "600 K": [752, 554, 355, 154], "900 K": [773, 574, 375, 172]}, "seebeck_coefficient_by_axis_microvolt_per_K": {"best conducting": {"300 K": [718, 520, 322, 130], "600 K": [764, 565, 366, 162], "900 K": [778, 580, 381, 176]}, "second": {"300 K": [670, 472, 273, 88], "600 K": [751, 553, 356, 173], "900 K": [806, 607, 410, 219]}, "third": {"300 K": [640, 441, 242, 44], "600 K": [735, 537, 341, 177], "900 K": [836, 638, 442, 268]}}, "conductivity_over_relaxation_time_1e18_per_ohm_m_s": {"300 K": [0.0052, 0.052, 0.51, 4.7], "600 K": [0.0046, 0.046, 0.46, 4.4], "900 K": [0.0039, 0.039, 0.39, 3.7]}, "conductivity_over_relaxation_time_by_axis_1e18_per_ohm_m_s": {"best conducting": {"300 K": [0.012, 0.12, 1.2, 12], "600 K": [0.011, 0.11, 1.1, 11], "900 K": [0.0096, 0.096, 0.95, 8.9]}, "second": {"300 K": [0.0027, 0.027, 0.26, 1.8], "600 K": [0.002, 0.02, 0.19, 1.7], "900 K": [0.0017, 0.017, 0.17, 1.6]}, "third": {"300 K": [0.001, 0.0099, 0.093, 0.48], "600 K": [0.00056, 0.0056, 0.054, 0.42], "900 K": [0.00051, 0.0051, 0.051, 0.48]}}, "fermi_level_below_the_valence_band_top_eV": {"300 K": [-0.16, -0.1, -0.04, 0.05], "600 K": [-0.36, -0.24, -0.12, 0.02], "900 K": [-0.57, -0.4, -0.22, -0.02]}, "conductivity_mass_in_electron_masses": {"300 K": [5.4, 5.4, 5.5, 5.9], "600 K": [6.1, 6.1, 6.1, 6.4], "900 K": [7.1, 7.2, 7.2, 7.7]}, "seebeck_mass_in_electron_masses": {"300 K": [5.1, 5.1, 5.1, 4.6], "600 K": [4.0, 4.0, 3.9, 3.5], "900 K": [3.2, 3.2, 3.1, 2.8]}, "highest_power_factor_over_relaxation_time_1e10_W_per_m_K2_s": {"300 K": 7.5, "600 K": 12, "900 K": 13}, "doping_at_that_power_factor_per_cm3": {"300 K": 5e+20, "600 K": 8e+20, "900 K": 9e+20}, "seebeck_coefficient_at_that_power_factor_microvolt_per_K": {"300 K": 168, "600 K": 184, "900 K": 193}, "gap_of_these_bands_eV": 2.74}, "structure": {"cell": {"a": 4.011, "b": 7.966, "c": 9.972, "alpha": 83.56, "beta": 83.28, "gamma": 84.32}, "sites": [["N", "2i", 0.0224, 0.2136, 0.7972], ["H", "2i", 0.0359, 0.6003, 0.0653], ["H", "2i", 0.0717, 0.909, 0.6873], ["H", "2i", 0.1689, 0.4154, 0.332], ["H", "2i", 0.1951, 0.5907, 0.7535], ["H", "2i", 0.3896, 0.6125, 0.1505], ["H", "2i", 0.3374, 0.7063, 0.5263], ["Cd", "1a", 0, 0, 0], ["C", "2i", 0.0242, 0.508, 0.7216], ["C", "2i", 0.1151, 0.6182, 0.1634], ["C", "2i", 0.1921, 0.2382, 0.6802], ["C", "2i", 0.264, 0.9472, 0.6072], ["C", "2i", 0.3555, 0.1132, 0.5914], ["C", "2i", 0.409, 0.8349, 0.5164], ["O", "2i", 0.2161, 0.4004, 0.6263], ["Br", "2i", 0.4208, 0.188, 0.1024]], "relaxed_in": "r²SCAN+rVV10", "starting_structure": "a measured one from the Crystallography Open Database"}, "ground_state": {"method": "r²SCAN+rVV10", "program": "dft", "energy_above_hull_meV_per_atom": 217, "magnetic_order": "none"}, "notes_on_the_results": {"notes": ["The holes are so heavy that they may hop rather than move in bands, which the calculation assumes.", "The bands have a gap of 2.74 eV, against a gap of 2.76 eV without spin–orbit coupling.", "Within 0.3 eV of their top, the valence bands have maxima at the zone-boundary point k = (0.5, 0, 0.5) (one valley), at Γ (one valley, 0.08 eV lower) and at a point near k = (−0.45, 0.23, 0.06) (2 valleys, 0.22 eV lower). Here k is in the reciprocal axes of the conventional cell. Valleys with a barrier of under 15 meV between them count as one. Where two bands cross, the interpolation can make the crossing look like a valley.", "The sums count the calculated bands' states within 1.2 eV of the band edges, with BoltzTraP2's limit on the Fermi function's argument (fd._FD_XMAX) set to 60. For the second set, our script finds the mean squared velocity at each energy in bins of 0.005 meV, on up to eight randomly shifted k-meshes.", "BoltzTraP2 interpolated the bands from 597 k-points that symmetry leaves distinct, and misses further points near the edges by about 1 meV. The crystal's lattice planes lie up to 9.9 Å apart, so each k-point near a band edge was put on a line of 12 across the zone, at right angles to those planes. As a check, the sums were repeated with lines of half as many, and with a Fourier series that is smoother from one line to the next, each time with other random shifts. That changes the given tables of Seebeck coefficients and conductivities by 2% or less, with a coefficient's size taken as at least 86 μV/K and at most 500.", "The values without an axis are for grains of all orientations side by side. In so low a symmetry the axes are the conductivity's principal ones, which are found anew at each doping and temperature. It can conduct under 5% as well along the third as it does at best, so the coefficient there is of little use."]}, "run_times": {"this_property": ["r²SCAN single point, 2 runs (31 atoms): 7 s (36 k-points) and 19 s (144 k-points) on 16 vCPUs (AMD EPYC).", "r²SCAN single point with band energies, 3 runs (31 atoms, 36 k-points): from 6 s (bands at 15 k-points) to 15 s (bands at 114 k-points) on 16 vCPUs (AMD EPYC), summing to 30 s.", "r²SCAN+SOC single point with band energies, 2 runs (31 atoms, 36 k-points): 36 s (bands at 73 k-points) and 56 s (bands at 169 k-points) on 16 vCPUs (AMD EPYC).", "r²SCAN+SOC single point with band energies, 2 runs (31 atoms, 36 k-points): 49 s (bands at 201 k-points) and 2.3 min (bands at 200 k-points) on 16 vCPUs (Intel Xeon).", "BoltzTraP2, band interpolation and Boltzmann transport, 3 runs (31 atoms, 9 bands): from 11 s (300 irreducible k-points) to 15 s (597 irreducible k-points) on 4 vCPUs (AMD EPYC), summing to 39 s.", "BoltzTraP2, band interpolation and search for valleys (31 atoms, 9 bands, 202 irreducible k-points): 2 s on 4 vCPUs (Intel Xeon).", "Together these used 92 vCPU-minutes."]}}